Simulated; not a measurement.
{"formula": "BaNiCo2F8", "space_group": "P-1", "property": "refractive index and optical absorption", "method": {"name": "r²SCAN+U by independent particles, moved to HSE06's gap, without excitons, local fields, phonons or spin–orbit coupling", "program": "dft", "known_error": "We have no test on magnets, and in our tests on 54 other crystals with direct gaps over 1.2 eV, it missed the refractive index measured below the gap by 3% on average."}, "notes": ["In a magnet one shift for all transitions is crude, and those within an ion's own shell, which colour many such crystals, are missing.", "The onsets share the error of HSE06's gap. In our tests on 44 magnetic insulators of 3d metals, HSE06 missed the measured gap, mostly an edge of absorption, by 0.7 eV on average, and was usually too wide.", "The remaining notes are on the crystal's structure and ground state.", "In our tests on five chlorides and bromides, the gap in r²SCAN with a U was up to 1.5 eV too narrow. We have tested no fluoride, whose gap may be several eV too narrow.", "r²SCAN+U can choose the wrong magnetic order, or give one to a crystal that really has none."], "caution": "Some of these results are doubtful; see the notes after them.", "values": {"refractive_index_at_long_wavelengths": 1.53, "electronic_permittivity": 2.34, "refractive_index_at_589_nm": 1.54, "refractive_index_at_589_nm_by_polarisation": {"at 50° from b": 1.52, "at 42° from a": 1.54, "at 32° from c": 1.56}, "birefringence_at_long_wavelengths": 0.036, "birefringence_at_589_nm": 0.038, "abbe_number": 62, "onset_of_direct_absorption_at_1_per_μm_eV": 4.94, "onset_above_band_gap_eV": 0.11, "onset_of_direct_absorption_at_10_per_μm_eV": 6.01, "direct_absorption_at_589_nm_per_μm": 0, "efficiency_of_an_ideal_solar_cell_0.5_μm_thick_by_direct_absorption_percent": 0.0}, "structure": {"cell": {"a": 4.466, "b": 4.938, "c": 7.733, "alpha": 94.24, "beta": 93.21, "gamma": 92.62}, "sites": [["Ba", "1a", 0, 0, 0], ["Ni", "1b", 0, 0, 0.5], ["Co", "2i", 0.4807, 0.5303, 0.6927], ["F", "2i", 0.1384, 0.2361, 0.3182], ["F", "2i", 0.1827, 0.2318, 0.7131], ["F", "2i", 0.3369, 0.7326, 0.4866], ["F", "2i", 0.454, 0.7275, 0.9175]], "relaxed_in": "r²SCAN+U (U = 2.4 eV on Ni and 2.3 eV on Co)", "starting_structure": "a calculated one from the Alexandria database"}, "ground_state": {"method": "r²SCAN+U", "program": "dft", "energy_above_hull_meV_per_atom": 107, "magnetic_order": "antiferromagnetic"}, "notes_on_the_results": {"notes": ["Every transition is moved up by 0.99 eV, which makes the least direct gap 4.89 eV, as in HSE06. The band gap in HSE06 is 4.84 eV, and without phonons nothing is absorbed between the two.", "The transition across r²SCAN+U's least direct gap is weak: its Kane energy 2|p|²/m is 0.03 eV, as a mean over polarisations. That is summed over the 2 transitions within about 0.03 eV of the lowest. No transition at that point up to 3.0 eV higher has a mean Kane energy of 1 eV.", "Some polarisation reaches 1 per μm at 4.92 eV, but from 5.20 to 5.35 eV none does, and only at 5.95 eV do they all. The first polarisation lies at 25° from c and the last at 19° from c, 44° apart. In between, the strongest absorption falls back to 0.24 per μm, at 5.32 eV.", "Up to 12 eV, the mean ε₂, smoothed by 0.1 eV, has peaks of 0.36 at 6.0 eV and 1.7 at 9.8 eV.", "A weaker band lies below the main absorption, and the onset at 1 per μm may be either's."]}, "run_times": {"this_property": ["HSE06 single point with band energies (24 atoms, 18 k-points, bands at 8 k-points, spin-polarised): 81 s on 16 vCPUs (AMD EPYC).", "r²SCAN+U single point with independent-particle optics (24 atoms, 112 k-points, 56-point k-mesh for the optics, 231 bands, k·p interpolation between the k-points, spin-polarised): 2.1 min on 16 vCPUs (AMD EPYC).", "r²SCAN+U single point with independent-particle optics (24 atoms, 112 k-points, 1 k-point for the optics, 82 empty bands, spin-polarised): 1.8 min on 16 vCPUs (AMD EPYC).", "Together these used 85 vCPU-minutes."]}}